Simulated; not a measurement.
{"formula": "K6IBr5", "space_group": "C2/m", "property": "relaxed structure and formation energy", "method": {"name": "r²SCAN+rVV10", "program": "dft"}, "notes": ["A learned potential took the relaxation's first steps, and DFT finished it. No distortion of lower symmetry was looked for, except any that an order of spins or orbitals brings, so the crystal may be unstable against one.", "The values with spin–orbit coupling rest on a further run, with no atom moved. All the others leave it out.", "The hull is built from a list of measured and predicted phases of these elements, in the same method. Most of those were relaxed by a learned potential and then loosely by DFT, which in a few left the potential's cell as it was.", "A label such as K1 counts that element's sites, in the structure's order.", "The formation energy is relative to bcc K, solid I₂ and solid Br₂.", "Our list of phases has no other structure of this formula, so none was compared.", "The gap of a halide in r²SCAN+rVV10 is typically 25 to 35% too narrow, by our tests.", "With spin–orbit coupling a gap in r²SCAN+rVV10 is usually too narrow, so it needn't be nearer the real one than the gap without."], "values": {"formation_energy_eV_per_atom": -1.927, "energy_above_hull_meV_per_atom": 5, "cohesive_energy_eV_per_atom": 3.13, "band_gap_eV": 4.78, "gap_is_direct": true, "least_direct_gap_eV": 4.78, "density_g_per_cm3": 2.9, "volume_Å3_per_atom": 36.28, "magnetic_order": "none", "formation_energy_with_spin_orbit_eV_per_atom": -1.922, "band_gap_with_spin_orbit_eV": 4.55, "least_direct_gap_with_spin_orbit_eV": 4.55, "dimensions_of_bonding": 3, "is_polar": false, "nearest_neighbours_Å": {"K–Br": 3.21, "K–I": 3.41}, "neighbours": {"K1": "5 Br (1 at 3.21 and 4 at 3.30 Å) and 1 I at 3.41 Å [KBr₅I octahedron]", "K2": "5 Br at 3.24 to 3.33 Å and 1 I at 3.41 Å [KBr₅I octahedron]", "I": "6 K at 3.41 Å", "Br1": "6 K (2 at 3.21 and 4 at 3.32 Å)", "Br2": "6 K at 3.30 Å", "Br3": "6 K (2 at 3.24, 2 at 3.30 and 2 at 3.33 Å)"}, "lowest_mixture_of_other_formulas": [{"formula": "KBr", "space_group": "Fm-3m", "share_of_atoms": 0.833, "formation_energy_eV_per_atom": -1.979, "structure_is_from": "the Materials Project"}, {"formula": "KI", "space_group": "Fm-3m", "share_of_atoms": 0.167, "formation_energy_eV_per_atom": -1.693, "structure_is_from": "the Materials Project"}], "energy_above_that_mixture_meV_per_atom": 5}, "structure": {"cell": {"a": 8.112, "b": 14.046, "c": 8.109, "beta": 109.51}, "sites": [["K", "4i", 0.2597, 0, 0.7445], ["K", "8j", 0.2421, 0.3275, 0.7441], ["I", "2a", 0, 0, 0], ["Br", "2d", 0, 0.5, 0.5], ["Br", "4g", 0, 0.3331, 0], ["Br", "4h", 0, 0.1636, 0.5]], "relaxed_in": "r²SCAN+rVV10", "before_relaxation": {"source": "a calculated one from the Alexandria database", "space_group": "C2/m", "cell": {"a": 8.3, "b": 14.39, "c": 8.299, "beta": 109.57}, "sites": [["K", "4i", 0.2583, 0, 0.7434], ["K", "8j", 0.243, 0.3277, 0.7454], ["I", "2a", 0, 0, 0], ["Br", "2d", 0, 0.5, 0.5], ["Br", "4g", 0, 0.3335, 0], ["Br", "4h", 0, 0.1653, 0.5]]}}, "notes_on_the_results": {"notes": ["The relaxed crystal is itself among the listed phases, one from Alexandria.", "No moments survive from a start with parallel spins.", "The band gap is direct, at Γ."], "on_the_method": {"known_error": "On compounds with a large volume per atom in our tests, it missed measured formation enthalpies by 0.06 eV per atom and volumes by 1.7% on average. Its competing phases and elements may have used any of our builds. Put on one zero, their energies agreed within 0.13 meV per atom in nine of ten, but about one magnetic run in fifty ended in another state."}}, "run_times": {"relaxation_and_ground_state": ["The learned potential PET-MAD, first guess at the structure, which DFT may not use (12 atoms): 16 s on 4 vCPUs (AMD EPYC).", "r²SCAN+rVV10 single point, 2 runs (12 atoms): 16 s (20 k-points) and 25 s (3×3×3 k-mesh, spin-polarised) on 4 vCPUs (Intel Xeon).", "r²SCAN+rVV10 relaxation, 2 runs (12 atoms): 6 s (96 k-points, 2 steps) and 9 s (3×3×3 k-mesh, 5 steps) on 16 vCPUs.", "r²SCAN+rVV10 single point with band energies (12 atoms, 3×3×3 k-mesh, bands at 75 k-points): 6 s on 16 vCPUs (AMD EPYC).", "r²SCAN+rVV10 single point with band energies (12 atoms, 3×3×3 k-mesh, bands at 5 k-points): 16 s on 4 vCPUs (Intel Xeon).", "r²SCAN+rVV10+SOC single point with band energies, 2 runs (12 atoms, 20 k-points): 20 s (bands at 9 k-points) and 25 s (with a search for the band edges over many further k-points) on 16 vCPUs (Intel Xeon).", "Together these used 22 vCPU-minutes."]}}